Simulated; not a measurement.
{"formula": "Tb4FeGa6Ge6", "space_group": "Im-3m", "property": "orbital make-up of the electronic states", "method": {"name": "r²SCAN, with Löwdin's projections of the states", "program": "our DFT code", "known_error": "In our tests on 61 crystals, our DFT code and VASP agreed within 0.05 eV on a centre and 1 point on a share nine times in ten, but another choice of orbitals often changes a share by 10 to 60% of itself, and typically moves a centre by 0.1 eV, or by 0.3 for an early metal's d and 0.7 for a metal's p."}, "notes": ["Our DFT code projects the states on free atoms' orbitals, made orthogonal by Löwdin's method, and our own script averages over energy, so counts and shares are approximate.", "A shell's centre is the mean energy of the middle 80% of its filled states, over all its element's atoms, and its marks are the means around their 10% and 90% points. Its count includes its share of the bonds, so a formally empty shell has one too.", "Energies are from the Fermi level, and states are counted down to −12 eV, or −17 for Tb 5d, Ga 4s, Ga 4p, Ge 4s and Ge 4p. A shell may have gaps between its marks, so its centre is a mean and needn't be a level. Weight in a distant band can pull a mark far out, and the centre too.", "Densities of states are of both spins, and are converged to about 5%, except beside narrow peaks and in dips. Those at the Fermi level are averaged over about 0.1 eV, so beside a steep edge they take in its tail.", "The rest of the states lies in shells that aren't named, such as most elements' outer s, or in no orbital, as between the atoms. Most metals' empty p shells aren't projected on, so their neighbours' counts and shares take in part of that weight.", "The d shell of Tb is wide enough to take in part of the neighbours' states, so its weight in the filled states and at the Fermi level can be too high.", "The remaining notes are on the crystal's structure and ground state.", "Tb is calculated as trivalent, with its 4f electrons held in the core, so their moment and levels are left out. Its PAW file is pslibrary's, regenerated with an added f projector that was set by agreement with VASP.", "r²SCAN puts the magnetic metals Cr, Fe and Co too low in energy beside many of their compounds, so one that has been made can seem unstable, most of all where that element is among its competing phases.", "r²SCAN can give a metal moments that are too large, or that the real one lacks, and can choose the wrong order."], "values": {"filled_shells": {"Tb 5d": {"electrons_per_atom": 2.4, "centre_eV": -3.28, "lower_mark_eV": -8.2, "upper_mark_eV": -0.7}, "Fe 3d": {"electrons_per_atom": 6.8, "centre_eV": -2.59, "lower_mark_eV": -4.3, "upper_mark_eV": -0.6}, "Ga 4s": {"electrons_per_atom": 1.1, "centre_eV": -6.21, "lower_mark_eV": -10.6, "upper_mark_eV": -1.4}, "Ga 4p": {"electrons_per_atom": 1.9, "centre_eV": -4.15, "lower_mark_eV": -10.0, "upper_mark_eV": -1.0}, "Ge 4s": {"electrons_per_atom": 1.4, "centre_eV": -8.69, "lower_mark_eV": -11.0, "upper_mark_eV": -3.7}, "Ge 4p": {"electrons_per_atom": 2.7, "centre_eV": -3.45, "lower_mark_eV": -7.3, "upper_mark_eV": -1.0}}, "states_at_the_fermi_level_per_eV_per_atom": 0.32, "mean_states_per_eV_per_atom_in_ranges_from_the_fermi_level": {"−1.5 to 0 eV": 0.37, "−0.3 to 0 eV": 0.32, "0 to 0.3 eV": 0.34, "0 to 1.5 eV": 0.45}, "shares_at_the_fermi_level_percent": {"Ge 4p": 25, "Tb 5d": 25, "Ga 4p": 18, "Fe 3d": 14, "Ga 4s": 7, "Ge 4s": 6, "the rest": 5}, "states_at_the_fermi_level_per_eV_per_atom_of_its_element": {"Tb 5d": 0.34, "Fe 3d": 0.77, "Ga 4s": 0.064, "Ga 4p": 0.16, "Ge 4s": 0.052, "Ge 4p": 0.23}}, "structure": {"cell": {"a": 8.592}, "sites": [["Tb", "8c", 0.25, 0.25, 0.25], ["Fe", "2a", 0, 0, 0], ["Ga", "12d", 0.25, 0, 0.5], ["Ge", "12e", 0.2916, 0, 0]], "relaxed_in": "r²SCAN", "starting_structure": "a calculated one from the Materials Project"}, "ground_state": {"method": "r²SCAN", "program": "our DFT code", "energy_above_hull_meV_per_atom": 73, "magnetic_order_without_4f_moments": "antiferromagnetic"}, "notes_on_the_results": {"notes": ["Within 1.5 eV of the Fermi level the density of states, per eV and atom and averaged over about 0.1 eV, is highest (0.68) at +1.15 eV. Within 1.5 eV of the Fermi level it is lowest (0.29) at +0.45 eV."]}, "run_times": {"this_property": ["Our DFT code, r²SCAN single point with density of states (34 atoms, 4×4×4 k-mesh, 8×8×8 k-mesh for the density of states, spin-polarised): 92 s on 16 vCPUs (AMD EPYC)."]}}